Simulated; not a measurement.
{"formula": "ScMg4", "space_group": "I4/m", "property": "electric field gradients and quadrupole couplings", "method": {"name": "r²SCAN", "program": "dft", "known_error": "In our tests on 74 crystals, none a known magnet or with a U, 83 quadrupole couplings lay typically 10% from the measured ones, but small ones can be far off, and in four salts with nearly degenerate d orbitals Fe's Mössbauer splittings were mostly 1.6 to 3 times too large."}, "notes": ["The gradients are for atoms at rest. Vzz is the tensor's principal value of largest size. A coupling is the size of eQVzz/h, for the isotope's tabulated quadrupole moment Q (Stone, IAEA, INDC(NDS)-0833, 2021).", "The gradients are those of the magnetic state, whose order, uneven filling of the orbitals or slight distortion can give a site a gradient or an asymmetry that the structure's symmetry forbids. Where it makes a site's atoms differ, the largest is given. An NQR line leaves out the hyperfine field of that order, which would split it."], "caution": "Some of these results are doubtful; see the notes after them.", "structure": {"cell": {"a": 6.951, "c": 4.761}, "sites": [["Sc", "2a", 0, 0, 0], ["Mg", "8h", 0.2011, 0.4125, 0]], "relaxed_in": "r²SCAN", "starting_structure": "a calculated one from the Alexandria database"}, "values": {"sites": {"Sc": {"Vzz_1e21_V_per_m2": -0.5, "asymmetry": 0.0, "Vzz_axis": "along c", "isotope": "45Sc", "quadrupole_coupling_size_MHz": 2.64, "highest_NQR_line_MHz": 0.566}, "Mg": {"Vzz_1e21_V_per_m2": 0.53, "asymmetry": 0.04, "isotope": "25Mg", "quadrupole_coupling_size_MHz": 2.53, "highest_NQR_line_MHz": 0.759}}}, "ground_state": {"method": "r²SCAN", "program": "dft", "energy_above_hull_meV_per_atom": 58, "magnetic_order": "ferromagnetic", "kind_of_order_is_decided_in_this_method": false}, "notes_on_the_results": {"notes": ["At Mg, a coarser mesh of k-points may change the gradient by up to a quarter, or by 0.04 × 10²¹ V/m² where it is small.", "The remaining notes are on the crystal's structure and ground state.", "Another structure of this formula, one from Alexandria in space group I4/mmm, lies 52 meV per atom below the crystal.", "The magnetic order is undecided, since the lowest states are too close to rank with confidence. DFT often gives a metal weak moments that the real one lacks, so this one's may not be real."]}, "run_times": {"this_property": ["r²SCAN single point with electric field gradients, 2 runs (5 atoms, spin-polarised): 32 s (4,000 k-points) and 34 s (2,048 k-points) on 16 vCPUs."]}}